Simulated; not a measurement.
{"formula": "YRuRh", "space_group": "Imma", "property": "plasma frequency and Fermi velocity", "method": {"name": "r²SCAN", "program": "The DFT code and BoltzTraP2 26.3.1", "known_error": "In our tests on 28 metals, its plasma frequencies missed the measured ones by 13% in the median and were mostly too high, most of all in the magnets Fe and FeSn, at 1.7 and 2.6 times the measured."}, "notes": ["BoltzTraP2 interpolated the bands from 863 irreducible k-points. The sums over the Fermi surface are at 300 K, without spin–orbit coupling. The plasma frequency is Drude's, unscreened. All electrons are taken to have one mean free path λ, which isn't calculated. Correlations that make electrons heavier are left out."], "structure": {"cell": {"a": 4.987, "b": 5.407, "c": 7.857}, "sites": [["Y", "4e", 0, 0.25, 0.6205], ["Ru", "4c", 0.25, 0.25, 0.25], ["Rh", "4a", 0, 0, 0]], "relaxed_in": "r²SCAN", "starting_structure": "a calculated one from the Alexandria database"}, "values": {"plasma_frequency_eV": 4.35, "rms_fermi_velocity_1e5_m_per_s": 4.16, "resistivity_times_mean_free_path_1e-16_ohm_m2": 11.4, "lowest_plasma_frequency_eV": 3.4, "highest_plasma_frequency_eV": 5.39, "resistivity_times_mean_free_path_along_best_axis_1e-16_ohm_m2": 7.52, "resistivity_times_mean_free_path_along_worst_axis_1e-16_ohm_m2": 17.8}, "ground_state": {"method": "r²SCAN", "program": "dft", "energy_above_hull_meV_per_atom": 43, "magnetic_order": "none"}, "notes_on_the_results": {"notes": ["The plasma frequency is 5.39 eV along a, 4.02 along c and 3.40 along b, with a root mean square of 4.35. On their own k-mesh, these sums have 0.74 states per eV and atom at the Fermi level.", "The resistivity times λ is 7.52 × 10⁻¹⁶ Ω m² along a, 13.7 along c and 17.8 along b, with a harmonic mean of 11.4."]}, "run_times": {"this_property": ["r²SCAN single point with band energies (6 atoms, 432 k-points, bands at 120 k-points): 15 s on 4 vCPUs (AMD EPYC).", "r²SCAN single point with band energies, 4 runs (6 atoms, 432 k-points): from 6 s (bands at 298 k-points) to 17 s (bands at 863 k-points) on 16 vCPUs (AMD EPYC), summing to 42 s.", "BoltzTraP2, band interpolation and Boltzmann transport, 3 runs (6 atoms, 7 bands): from 6 s (120 irreducible k-points) to 10 s (863 irreducible k-points) on 4 vCPUs (AMD EPYC), summing to 22 s.", "Together these used 14 vCPU-minutes."]}}